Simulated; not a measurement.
{"formula": "Li4Lu2O5", "space_group": "Cmmm", "property": "relaxed structure and formation energy", "method": {"name": "r²SCAN", "program": "dft", "known_error": "On oxides and halides in our tests, it missed measured formation enthalpies by 0.07 eV per atom and volumes by 1% on average. Its competing phases and elements may have used any of our builds. Put on one zero, their energies agreed within 0.13 meV per atom in nine of ten, but about one magnetic run in fifty ended in another state."}, "notes": ["A learned potential took the relaxation's first steps, and DFT finished it. No distortion of lower symmetry was looked for, except any that an order of spins or orbitals brings, so the crystal may be unstable against one.", "The hull is built from a list of measured and predicted phases of these elements, in the same method. Most of those were relaxed by a learned potential and then loosely by DFT, which in a few left the potential's cell as it was.", "A label such as Li1 counts that element's sites, in the structure's order.", "The formation energy is relative to bcc Li, hcp Lu (ferromagnetic in r²SCAN, unlike the real metal; the moments lower that metal by about 25 meV per Lu atom) and O₂ molecules.", "Our list of phases has no other structure of this formula, so none was compared.", "The gap in r²SCAN is typically 20 to 30% too narrow, by our tests."], "values": {"formation_energy_eV_per_atom": -2.798, "energy_above_hull_meV_per_atom": 57, "cohesive_energy_eV_per_atom": 5.45, "band_gap_eV": 3.07, "gap_is_direct": true, "least_direct_gap_eV": 3.07, "density_g_per_cm3": 5.94, "volume_Å3_per_atom": 11.64, "magnetic_order": "none", "dimensions_of_bonding": 3, "is_polar": false, "nearest_neighbours_Å": {"Li–O": 2.05, "Lu–O": 2.11}, "neighbours": {"Li1": "4 O (2 at 2.10 and 2 at 2.19 Å) [LiO₄ square]", "Li2": "4 O (2 at 2.19 and 2 at 2.23 Å) [LiO₄ square]", "Li3": "5 O (1 at 2.05, 2 at 2.21 and 2 at 2.23 Å) [LiO₅ square pyramid]", "Lu": "6 O (1 at 2.11, 4 at 2.19 and 1 at 2.32 Å) [LuO₆ octahedron, angles 87 to 93°]", "O1": "2 Lu at 2.11 Å and 4 Li at 2.19 Å", "O2": "4 Li (1 at 2.05, 1 at 2.10 and 2 at 2.23 Å) and 2 Lu at 2.19 Å", "O3": "3 Lu (2 at 2.19 and 1 at 2.32 Å) and 3 Li (2 at 2.21 and 1 at 2.23 Å)"}, "shortest_distances_of_other_pairs_Å": {"Li–Li": 2.74, "Li–Lu": 2.99, "Lu–Lu": 3.28}, "lowest_mixture_of_other_formulas": [{"formula": "LiLuO2", "space_group": "Pnma", "share_of_atoms": 0.727, "formation_energy_eV_per_atom": -3.183, "structure_is_by_analogy": true}, {"formula": "Li2O", "space_group": "Fm-3m", "share_of_atoms": 0.273, "formation_energy_eV_per_atom": -1.982, "structure_is_from": "the Materials Project"}], "energy_above_that_mixture_meV_per_atom": 57}, "structure": {"cell": {"a": 4.383, "b": 13.327, "c": 4.383}, "sites": [["Li", "2a", 0, 0, 0], ["Li", "2c", 0.5, 0, 0.5], ["Li", "4i", 0, 0.3116, 0], ["Lu", "4j", 0, 0.1585, 0.5], ["O", "2d", 0, 0, 0.5], ["O", "4i", 0, 0.1574, 0], ["O", "4j", 0, 0.3327, 0.5]], "relaxed_in": "r²SCAN", "before_relaxation": {"source": "a calculated one from the Open Quantum Materials Database", "space_group": "Cmmm", "cell": {"a": 4.351, "b": 13.27, "c": 4.349}, "sites": [["Li", "2a", 0, 0, 0], ["Li", "2c", 0.5, 0, 0.5], ["Li", "4i", 0, 0.3135, 0], ["Lu", "4j", 0, 0.1583, 0.5], ["O", "2d", 0, 0, 0.5], ["O", "4i", 0, 0.1567, 0], ["O", "4j", 0, 0.3324, 0.5]]}}, "notes_on_the_results": {"notes": ["Through its 4 O, Li1 shares edges with 4 Lu, and corners with 12 Li (Li–O–Li 90 to 180°). Through its 4 O, Li2 shares edges with 4 Lu, and corners with 10 Li (Li–O–Li 90 to 180°) and 2 Lu. Through its 5 O, Li3 shares edges with 2 Li and 6 Lu, and corners with 9 Li (Li–O–Li 97 to 180°). Through its 6 O, Lu shares edges with 10 Li and 2 Lu, and corners with 1 Li and 5 Lu (Lu–O–Lu 174 to 180°).", "The relaxed crystal is itself among the listed phases, one from OQMD.", "No moments survive from a start with parallel spins.", "The band gap is direct, at Γ."]}, "run_times": {"relaxation_and_ground_state": ["The learned potential PET-MAD, first guess at the structure, which DFT may not use (11 atoms): 16 s on 4 vCPUs (AMD EPYC).", "r²SCAN single point (11 atoms, 72 k-points, spin-polarised): 7 s on 4 vCPUs (AMD EPYC 9R45).", "r²SCAN single point (11 atoms, 288 k-points): 5 s on 16 vCPUs (Intel Xeon).", "r²SCAN relaxation (11 atoms, 72 k-points, 5 steps): 7 s on 4 vCPUs (AMD EPYC 9R45).", "r²SCAN single point with band energies, 2 runs (11 atoms, 64 k-points): 5 s (bands at 4 k-points) and 8 s (bands at 99 k-points) on 4 vCPUs.", "Together these used 4.2 vCPU-minutes."]}}